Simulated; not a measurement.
{"formula": "GaAl2As3", "space_group": "Cc", "property": "surface energy and band edges", "of": {"face": "(3 3 -1)", "terminations": ["GaAl2As3, with GaAl2As3 at 2.01 Å beneath it as cut", "GaAl2As3, with GaAl2As3 at 2.01 Å beneath it as cut"]}, "method": {"name": "r²SCAN on a slab, with HSE06 for the band edges that are marked so", "program": "dft", "known_error": "In our tests on ten faces, ionisation energies were on average 0.4 eV off in HSE06 and 0.8 in r²SCAN, and up to 1.1 and 1.7 too low (MgO), and seven faces' affinities 0.3 and 0.4 eV off on average, and up to 0.9 and 1.2; the surface energy is untested."}, "notes": ["The band edges are the crystal's own, and leave out the face's states in the gap, which either side may hold.", "The cut breaks 5.9 Al–As (2.46 Å) and 2.9 Ga–As (2.46 Å) bonds per nm², for the two new faces together.", "The slab's two sides end in the same planes, but their atoms may lie differently, so its energy and stress are their means, and any pair of numbers has one for each.", "The slab is bare and stoichiometric. A learned potential (PET-OMat) chose its cut and starting positions, from which r²SCAN relaxed it, with its middle held. A reconstruction may have been missed.", "The remaining notes are on the crystal's structure and ground state.", "The gap in r²SCAN is typically 20 to 30% too narrow, by our tests."], "structure": {"cell": {"a": 6.948, "b": 12.043, "c": 6.948, "beta": 109.41}, "sites": [["Ga", "4a", 0, 0.0831, 0], ["Al", "4a", 0.0001, 0.2499, 0.4999], ["Al", "4a", 0.4993, 0.0834, 0.4999], ["As", "4a", 0.3745, 0.4166, 0.1248], ["As", "4a", 0.3749, 0.2501, 0.6251], ["As", "4a", 0.3752, 0.0834, 0.125]], "relaxed_in": "r²SCAN", "starting_structure": "a calculated one from the Alexandria database", "slab": {"atoms": 108, "thickness_A": 18.1, "surface_cell": {"a": 6.95, "b": 19.66, "gamma": 90.0}}}, "values": {"mean_surface_energy_J_per_m2": 0.81, "ionisation_energy_eV": [5.46, 5.45], "electron_affinity_eV": [3.67, 3.66], "ionisation_energy_hse06_eV": [5.64, 5.64], "electron_affinity_hse06_eV": [3.57, 3.56], "empty_surface_states_below_conduction_bottom_eV": 0.52, "mean_tensile_surface_stress_averaged_over_directions_N_per_m": 0.6, "outer_atoms_move_out_from_slab_middle_A": [{"As": 0.22, "Al": -0.45, "Ga": -0.47}, {"As": 0.22, "Al": -0.46, "Ga": -0.46}]}, "ground_state": {"method": "r²SCAN", "program": "dft", "energy_above_hull_meV_per_atom": 3, "magnetic_order": "none"}, "run_times": {"this_property": ["The learned potential PET-OMat, first guess at the structure, which DFT may not use (12 atoms): 6 s on 4 vCPUs (AMD EPYC).", "The learned potential PET-OMat, screening and relaxations of candidate slabs, 5 runs (at most 128 atoms): from 27 s (1 face) to 4.4 min (15 faces) on 16 vCPUs, summing to 8.4 min.", "r²SCAN relaxation in a fixed cell, 4 runs (cell with vacuum): from 16 s (24 atoms, 9 k-points, 4 steps) to 91 s (108 atoms, 3 k-points, 4 steps) on 16 vCPUs (AMD EPYC), summing to 3.3 min.", "r²SCAN single point, 10 runs: from 11 s (12 atoms, 36 k-points) to 1.9 min (36 atoms, 9 k-points, cell with vacuum) on 4 vCPUs (AMD EPYC), summing to 5.8 min.", "r²SCAN single point, 19 runs: from 17 s (72 atoms, 2 k-points, cell with vacuum) to 3.7 min (72 atoms, 40 k-points, cell with vacuum) on 16 vCPUs (AMD EPYC), summing to 24 min.", "r²SCAN single point with band energies, 2 runs (cell with vacuum): 46 s (36 atoms, 9 k-points, bands at 20 k-points) and 4.6 min (108 atoms, 6 k-points, bands at 11 k-points) on 16 vCPUs (AMD EPYC).", "r²SCAN single point with band energies, 2 runs (12 atoms, bands at 1 k-point): 10 s (3×3×3 k-mesh) and 13 s (36 k-points) on 4 vCPUs (AMD EPYC).", "HSE06 single point with band energies (12 atoms, 36 k-points, bands at 1 k-point): 42 s on 16 vCPUs (Intel Xeon).", "HSE06 single point, 2 runs (cell with vacuum): 2.5 min (24 atoms, 4 k-points) and 31 min (72 atoms, 2 k-points) on 16 vCPUs (AMD EPYC).", "Together these used 20 vCPU-hours.", "These runs were for 8 cuts of its faces together."]}}